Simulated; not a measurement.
{"material": "CuAu(101) on Mo₂B(101) (CuAl₂ structure)", "family": "metal films on borides", "design": {"metal": "CuAu(101)", "substrate": "Mo2B(101)"}, "interface": "CuAu(101) on Mo₂B(101) (CuAl₂ structure)", "metal_structure": "L1₀", "model": "A clean film on a clean face, at 0 K. It is strained to a common cell with at least six of its atoms to a layer, and never to a smaller one or a multiple of that, even where the two lattices match, so it usually meets the face at many different sites. The work of adhesion is the work to part them, or twice the metal's surface energy if that is less. The contact angle follows from it by the Young–Dupré equation.", "method": "r²SCAN+rVV10 with PAW at 450 eV, in the DFT code. The learned potential PET-MAD searched for the face's reconstruction and the film's placing, and DFT relaxed the lowest that it found, with the ceramic's lower half held and the film's outer layers rigid. There is no dipole correction. Each material's crystal and surface energy, and an insulator's band edges, were calculated once beforehand, and aren't among this design's timed runs.", "check_against_measurements": {"summary": "The work of adhesion was compared with published wetting, mostly read at second hand (Samsonov 1973, Passerone 2006 and 2007, and others). Nearly all is of liquid drops, whose works were divided by 0.78, the median ratio of the liquids' measured tensions to the calculated surface energies. On 18 pairs, changes were 1.21 J/m² off, against 1.36 for predicting none. All 18 were calculated to wet fully, though 13 were measured at over 90°, perhaps on oxidised faces. Each value is then twice the metal's surface energy, whatever the substrate. With one disputed pair, Cu on TiB₂, the method is no better than predicting no change. The height is unchecked. Those pairs are all on TiB₂, ZrB₂ and HfB₂, so the other borides are unchecked, as are films of Sb, Bi and compounds.", "properties": {"work of adhesion": {"bar": "missed, with an error in a change of 1.21 J/m² where at most 0.45 was allowed, and 55% of signs right where 80% were needed", "least_change_taken_as_resolved": "1.3 J/m²"}}}, "warnings": ["The film is perfectly ordered, and none of its elements is let gather at a face. Its contact angle is only formal."], "caution": "Some of these results are doubtful; see the notes after them.", "work_of_adhesion_J_per_m2": 2.81, "work_to_part_J_per_m2": 3.44, "work_to_part_before_sides_relax_J_per_m2": 4.09, "work_to_part_by_PET_MAD_J_per_m2": 2.73, "given_back_as_sides_relax_J_per_m2": {"film": 0.55, "ceramic": 0.1}, "contact_angle_degrees": 0, "metal_surface_energy_J_per_m2": 1.41, "ceramic_surface_energy_mean_of_both_faces_J_per_m2": 3.54, "first_layer_above_highest_ceramic_atom_angstrom": 1.85, "first_layer_to_nearest_ceramic_atom": {"Au–Mo": {"least_angstrom": 2.6, "mean_angstrom": 2.77, "film_atoms": 6, "film_atoms_near_the_least": 6, "near_means_within_angstrom": 0.35}, "Au–B": {"least_angstrom": 2.3, "mean_angstrom": 3.04, "film_atoms": 6, "film_atoms_near_the_least": 1, "near_means_within_angstrom": 0.35}, "Cu–Mo": {"least_angstrom": 2.59, "mean_angstrom": 2.67, "film_atoms": 6, "film_atoms_near_the_least": 6, "near_means_within_angstrom": 0.35}, "Cu–B": {"least_angstrom": 2.06, "mean_angstrom": 2.67, "film_atoms": 6, "film_atoms_near_the_least": 3, "near_means_within_angstrom": 0.35}}, "in_the_top_angstrom_of_a_cell_of_the_bare_face": "2 Mo and 1 B", "area_angstrom2": 80.6, "film_principal_strains": [0.0356, 0.0044], "angle_as_laid_between_film_shortest_in_plane_bond_and_face_shortest_repeat_degrees": 32.4, "k_mesh": [6, 2, 1], "crystals": ["Mo₂B is indexed in I4/mcm, with a = 5.530 Å, c = 4.740 Å, as DFT relaxed it. It started from the Crystallography Open Database's entry 1511240, which PET-MAD relaxed first.", "CuAu is indexed in P4/mmm, with a = 2.845 Å, c = 3.533 Å, as DFT relaxed it. It started from the Crystallography Open Database's entry 9004223, which PET-MAD relaxed first."], "structure_relaxed_by_PET_MAD": {"cell_angstrom": [[4.572, 0.0, 0.0], [-0.341, 17.618, 0.0], [0.0, 0.0, 29.028]], "elements": ["Mo", "Mo", "Mo", "Mo", "B", "B", "B", "B", "Mo", "Mo", "Mo", "Mo", "Mo", "Mo", "Mo", "Mo", "B", "B", "B", "B", "Mo", "Mo", "Mo", "Mo", "Mo", "Mo", "Mo", "Mo", "B", "B", "B", "B", "Mo", "Mo", "Mo", "Mo", "Mo", "Mo", "Mo", "Mo", "B", "B", "B", "B", "Mo", "Mo", "Mo", "Mo", "Mo", "Mo", "Mo", "Mo", "B", "B", "B", "B", "Mo", "Mo", "Mo", "Mo", "Mo", "Mo", "Mo", "Mo", "B", "B", "B", "B", "Mo", "Mo", "Mo", "Mo", "Cu", "Cu", "Cu", "Cu", "Cu", "Cu", "Au", "Au", "Au", "Au", "Au", "Au", "Cu", "Cu", "Cu", "Cu", "Cu", "Cu", "Au", "Au", "Au", "Au", "Au", "Au", "Cu", "Cu", "Cu", "Cu", "Cu", "Cu", "Au", "Au", "Au", "Au", "Au", "Au", "Cu", "Cu", "Cu", "Cu", "Cu", "Cu", "Au", "Au", "Au", "Au", "Au", "Au"], "positions_angstrom": [[0.323, 4.518, 5.5], [3.668, 8.922, 5.5], [2.439, 13.327, 5.5], [1.552, 0.114, 5.5], [1.335, 2.44, 5.777], [0.107, 6.844, 5.777], [3.451, 11.248, 5.777], [2.223, 15.653, 5.777], [3.723, 1.814, 5.97], [2.494, 6.218, 5.97], [1.266, 10.623, 5.97], [0.038, 15.027, 5.97], [2.578, 3.872, 7.101], [1.349, 8.277, 7.101], [0.121, 12.681, 7.101], [3.465, 17.086, 7.101], [0.343, 3.2, 7.365], [3.687, 7.604, 7.365], [2.459, 12.009, 7.365], [1.231, 16.413, 7.365], [1.426, 1.185, 7.744], [0.197, 5.589, 7.744], [3.541, 9.994, 7.744], [2.313, 14.398, 7.744], [3.704, 1.85, 8.937], [2.475, 6.254, 8.937], [1.247, 10.659, 8.937], [0.019, 15.063, 8.937], [3.617, 4.197, 9.232], [2.389, 8.601, 9.232], [1.161, 13.006, 9.232], [-0.068, 17.41, 9.232], [1.331, 3.638, 9.521], [0.103, 8.042, 9.521], [3.447, 12.447, 9.521], [2.219, 16.851, 9.521], [1.372, 1.295, 10.772], [0.146, 5.696, 10.762], [3.479, 10.104, 10.77], [2.258, 14.512, 10.78], [3.697, 0.685, 10.96], [2.473, 5.086, 10.948], [1.238, 9.492, 10.948], [0.012, 13.9, 10.954], [3.557, 3.052, 11.344], [2.327, 7.446, 11.347], [1.084, 11.863, 11.354], [-0.136, 16.259, 11.366], [1.249, 3.786, 12.526], [0.012, 8.176, 12.504], [3.334, 12.6, 12.523], [2.12, 17.01, 12.54], [2.314, 1.77, 12.98], [1.086, 6.156, 12.973], [-0.164, 10.576, 12.966], [3.196, 14.984, 13.012], [0.056, 1.115, 13.137], [3.409, 5.474, 13.127], [2.154, 9.867, 13.128], [0.939, 14.292, 13.149], [3.515, 3.162, 14.43], [2.285, 7.531, 14.437], [1.017, 11.959, 14.429], [-0.174, 16.443, 14.412], [1.322, 2.513, 14.437], [0.065, 6.873, 14.384], [3.375, 11.295, 14.399], [2.216, 15.728, 14.425], [2.263, 0.466, 14.889], [1.112, 4.826, 14.88], [-0.213, 9.213, 14.83], [3.302, 13.598, 14.897], [5.758, 16.881, 17.086], [6.262, 20.26, 16.625], [6.84, 23.379, 16.882], [6.946, 26.097, 16.936], [6.977, 28.751, 16.406], [5.367, 32.309, 15.866], [8.606, 18.686, 16.581], [8.571, 21.562, 17.055], [9.181, 24.656, 16.662], [9.301, 27.58, 17.22], [9.066, 30.335, 17.079], [7.679, 33.213, 16.906], [8.815, 17.283, 19.061], [8.807, 20.077, 19.138], [8.753, 23.188, 19.076], [8.782, 25.949, 19.119], [8.873, 29.044, 19.292], [8.67, 31.984, 19.086], [6.512, 18.727, 18.892], [6.431, 21.631, 19.044], [6.449, 24.597, 19.14], [6.635, 27.584, 19.14], [6.522, 30.482, 19.021], [6.245, 33.398, 19.235], [6.276, 17.243, 21.312], [6.219, 20.18, 21.312], [6.162, 23.116, 21.312], [6.105, 26.052, 21.312], [6.048, 28.988, 21.312], [5.992, 31.925, 21.312], [8.533, 18.712, 21.312], [8.477, 21.648, 21.312], [8.42, 24.584, 21.312], [8.363, 27.52, 21.312], [8.306, 30.457, 21.312], [8.249, 33.393, 21.312], [8.075, 17.243, 23.528], [8.018, 20.18, 23.528], [7.961, 23.116, 23.528], [7.904, 26.052, 23.528], [7.847, 28.988, 23.528], [7.79, 31.925, 23.528], [5.76, 18.712, 23.528], [5.703, 21.648, 23.528], [5.646, 24.584, 23.528], [5.59, 27.52, 23.528], [5.533, 30.457, 23.528], [5.476, 33.393, 23.528]]}, "structure_relaxed_by_DFT": {"cell_angstrom": [[4.572, 0.0, 0.0], [-0.341, 17.618, 0.0], [0.0, 0.0, 29.028]], "elements": ["Mo", "Mo", "Mo", "Mo", "B", "B", "B", "B", "Mo", "Mo", "Mo", "Mo", "Mo", "Mo", "Mo", "Mo", "B", "B", "B", "B", "Mo", "Mo", "Mo", "Mo", "Mo", "Mo", "Mo", "Mo", "B", "B", "B", "B", "Mo", "Mo", "Mo", "Mo", "Mo", "Mo", "Mo", "Mo", "B", "B", "B", "B", "Mo", "Mo", "Mo", "Mo", "Mo", "Mo", "Mo", "Mo", "B", "B", "B", "B", "Mo", "Mo", "Mo", "Mo", "Mo", "Mo", "Mo", "Mo", "B", "B", "B", "B", "Mo", "Mo", "Mo", "Mo", "Cu", "Cu", "Cu", "Cu", "Cu", "Cu", "Au", "Au", "Au", "Au", "Au", "Au", "Cu", "Cu", "Cu", "Cu", "Cu", "Cu", "Au", "Au", "Au", "Au", "Au", "Au", "Cu", "Cu", "Cu", "Cu", "Cu", "Cu", "Au", "Au", "Au", "Au", "Au", "Au", "Cu", "Cu", "Cu", "Cu", "Cu", "Cu", "Au", "Au", "Au", "Au", "Au", "Au"], "positions_angstrom": [[0.323, 4.518, 5.5], [3.668, 8.922, 5.5], [2.439, 13.327, 5.5], [1.552, 0.114, 5.5], [1.335, 2.44, 5.777], [0.107, 6.844, 5.777], [3.451, 11.248, 5.777], [2.223, 15.653, 5.777], [3.723, 1.814, 5.97], [2.494, 6.218, 5.97], [1.266, 10.623, 5.97], [0.038, 15.027, 5.97], [2.578, 3.872, 7.101], [1.349, 8.277, 7.101], [0.121, 12.681, 7.101], [3.465, 17.086, 7.101], [0.343, 3.2, 7.365], [3.687, 7.604, 7.365], [2.459, 12.009, 7.365], [1.231, 16.413, 7.365], [1.426, 1.185, 7.744], [0.197, 5.589, 7.744], [3.541, 9.994, 7.744], [2.313, 14.398, 7.744], [3.704, 1.85, 8.937], [2.475, 6.254, 8.937], [1.247, 10.659, 8.937], [0.019, 15.063, 8.937], [3.617, 4.197, 9.232], [2.389, 8.601, 9.232], [1.161, 13.006, 9.232], [-0.068, 17.41, 9.232], [1.331, 3.638, 9.521], [0.103, 8.042, 9.521], [3.447, 12.447, 9.521], [2.219, 16.851, 9.521], [1.374, 1.278, 10.78], [0.15, 5.678, 10.77], [3.485, 10.087, 10.767], [2.262, 14.504, 10.783], [3.711, 0.674, 10.951], [2.492, 5.075, 10.94], [1.258, 9.481, 10.932], [0.023, 13.89, 10.945], [3.554, 3.034, 11.335], [2.324, 7.432, 11.33], [1.086, 11.846, 11.335], [-0.142, 16.248, 11.35], [1.272, 3.749, 12.516], [0.038, 8.133, 12.489], [3.35, 12.554, 12.501], [2.143, 16.964, 12.528], [2.333, 1.744, 12.965], [1.096, 6.12, 12.955], [-0.145, 10.546, 12.929], [3.215, 14.942, 12.997], [0.074, 1.091, 13.141], [3.423, 5.45, 13.13], [2.174, 9.833, 13.109], [0.957, 14.254, 13.129], [3.549, 3.166, 14.4], [2.312, 7.518, 14.383], [1.038, 11.936, 14.378], [-0.153, 16.424, 14.357], [1.351, 2.505, 14.439], [0.086, 6.865, 14.386], [3.39, 11.283, 14.379], [2.232, 15.697, 14.425], [2.293, 0.449, 14.86], [1.104, 4.814, 14.868], [-0.207, 9.213, 14.792], [3.3, 13.57, 14.863], [5.746, 16.805, 16.978], [6.268, 20.242, 16.536], [7.008, 23.435, 16.706], [7.026, 26.098, 16.879], [6.972, 28.745, 16.368], [5.356, 32.262, 15.81], [8.625, 18.651, 16.568], [8.575, 21.499, 17.033], [9.312, 24.687, 16.639], [9.308, 27.56, 17.181], [9.093, 30.298, 17.028], [7.687, 33.149, 16.858], [8.877, 17.266, 18.975], [8.863, 20.035, 19.074], [8.755, 23.186, 18.983], [8.788, 25.908, 19.034], [8.974, 29.046, 19.236], [8.744, 31.971, 19.014], [6.57, 18.698, 18.762], [6.421, 21.627, 18.927], [6.449, 24.562, 19.026], [6.695, 27.596, 19.03], [6.616, 30.486, 18.865], [6.285, 33.407, 19.146], [6.246, 17.233, 21.188], [6.189, 20.169, 21.188], [6.132, 23.105, 21.188], [6.075, 26.042, 21.188], [6.018, 28.978, 21.188], [5.962, 31.914, 21.188], [8.503, 18.701, 21.188], [8.447, 21.637, 21.188], [8.39, 24.574, 21.188], [8.333, 27.51, 21.188], [8.276, 30.446, 21.188], [8.219, 33.382, 21.188], [8.045, 17.233, 23.404], [7.988, 20.169, 23.404], [7.931, 23.105, 23.404], [7.874, 26.042, 23.404], [7.817, 28.978, 23.404], [7.76, 31.914, 23.404], [5.73, 18.701, 23.404], [5.673, 21.637, 23.404], [5.616, 24.574, 23.404], [5.56, 27.51, 23.404], [5.503, 30.446, 23.404], [5.446, 33.382, 23.404]]}, "work_of_adhesion_is_capped": "The calculated work to part is larger than the metal's own work of cohesion, so the work of adhesion is the latter. The work to part is the interface's, and a margin of under about 0.1 J/m² doesn't settle which would break first.", "notes_on_the_results": {"warnings": ["The first layer's atoms have moved sideways against one another by 0.7 Å in rms, so that layer has turned or rearranged under the rest of the film, and the results are for that structure. In PET-MAD this placing takes 2.73 J/m² to part, against a median of 2.67 for all 16."]}, "run_times": ["search of a film's placings with PET-MAD (120 atoms): 76 s on 16 vCPUs (AMD EPYC).", "r²SCAN+rVV10 relaxation of a slab, 5 runs (48 to 120 atoms): 89 to 1,035 s each on 16 vCPUs (Intel Xeon)."]}